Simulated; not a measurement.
{"formula": "LaNi3B", "space_group": "Imma", "property": "orbital make-up of the electronic states", "method": {"name": "r²SCAN, with Löwdin's projections of the states", "program": "our DFT code", "known_error": "In our tests on 61 crystals, our DFT code and VASP agreed within 0.05 eV on a centre and 1 point on a share nine times in ten, but another choice of orbitals often changes a share by 10 to 60% of itself, and typically moves a centre by 0.1 eV, or by 0.3 for an early metal's d and 0.7 for a metal's p."}, "notes": ["Our DFT code projects the states on free atoms' orbitals, made orthogonal by Löwdin's method, and our own script averages over energy, so counts and shares are approximate.", "A shell's centre is the mean energy of the middle 80% of its filled states, over all its element's atoms, and its marks are the means around their 10% and 90% points. Its count includes its share of the bonds, so a formally empty shell has one too.", "Energies are from the Fermi level, and states are counted down to −12 eV, or −17 for La 5d and B 2p. A shell may have gaps between its marks, so its centre is a mean and needn't be a level. Weight in a distant band can pull a mark far out, and the centre too.", "Densities of states are of both spins, and are converged to about 5%, except beside narrow peaks and in dips. Those at the Fermi level are averaged over about 0.1 eV, so beside a steep edge they take in its tail.", "The rest of the states lies in shells that aren't named, such as most elements' outer s, or in no orbital, as between the atoms. Most metals' empty p shells aren't projected on, so their neighbours' counts and shares take in part of that weight.", "The d shell of La is wide enough to take in part of the neighbours' states, so its weight in the filled states and at the Fermi level can be too high.", "The f shell of La is empty in the free atom, so its count is mixed in from other states, and its weight in the filled states and at the Fermi level depends much on the projection."], "structure": {"cell": {"a": 4.911, "b": 7.1, "c": 8.221}, "sites": [["La", "4e", 0, 0.25, 0.4257], ["Ni", "4a", 0, 0, 0], ["Ni", "8g", 0.25, 0.575, 0.25], ["B", "4e", 0, 0.25, 0.8691]], "relaxed_in": "r²SCAN", "starting_structure": "a calculated one from the Materials Project"}, "values": {"filled_shells": {"La 5d": {"electrons_per_atom": 2.3, "centre_eV": -2.56, "lower_mark_eV": -5.8, "upper_mark_eV": -0.6}, "La 4f": {"electrons_per_atom": 0.2, "centre_eV": -1.85, "lower_mark_eV": -3.9, "upper_mark_eV": -0.6}, "Ni 3d": {"electrons_per_atom": 8.8, "centre_eV": -2.11, "lower_mark_eV": -3.8, "upper_mark_eV": -1.0}, "B 2p": {"electrons_per_atom": 2.8, "centre_eV": -4.01, "lower_mark_eV": -6.1, "upper_mark_eV": -1.1}}, "states_at_the_fermi_level_per_eV_per_atom": 0.52, "mean_states_per_eV_per_atom_in_ranges_from_the_fermi_level": {"−1.5 to 0 eV": 1.3, "−0.3 to 0 eV": 0.53, "0 to 0.3 eV": 0.48, "0 to 1.5 eV": 0.54}, "shares_at_the_fermi_level_percent": {"Ni 3d": 45, "La 5d": 22, "B 2p": 17, "La 4f": 2, "the rest": 14}, "states_at_the_fermi_level_per_eV_per_atom_of_its_element": {"La 5d": 0.56, "La 4f": 0.051, "Ni 3d": 0.39, "B 2p": 0.44}}, "ground_state": {"method": "r²SCAN", "program": "our DFT code", "energy_above_hull_meV_per_atom": 0, "magnetic_order": "none"}, "notes_on_the_results": {"notes": ["Within 1.5 eV of the Fermi level the density of states, per eV and atom and averaged over about 0.1 eV, is highest (2.56) at −1.00 eV. Within 1.5 eV of the Fermi level it is lowest (0.42) at +0.35 eV."]}, "run_times": {"this_property": ["Our DFT code, r²SCAN single point with density of states (10 atoms, 9×9×9 k-mesh, 16×16×16 k-mesh for the density of states): 37 s on 16 vCPUs (AMD EPYC)."]}}